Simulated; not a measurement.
{"material": "amorphous La₀.₉B₀.₁O₁.₅ on 4H-SiC", "family": "amorphous insulators on GaN and silicon carbide", "design": {"channel": "4H-SiC", "host": "La", "guest": "B", "share": 0.1, "nitrogen": 0}, "what": "one cell of amorphous La₀.₉B₀.₁O₁.₅", "formula": "La34B4O57", "method": "Quenched from the melt with the learned potential PET-MAD, which also gave the vibrations, and relaxed with its cell in r²SCAN (our DFT code). The gap with vibrations is from one snapshot, so its difference from the gap at rest is noisy. A gap is at Γ. It passes over one filled level for every 20 anions, and up to as many empty ones that are spread over fewer than ten atoms. The optical permittivity is from r²SCAN in VASP.", "check_against_measurements": {"summary": "Barriers for holes were compared with 18 photoemission values from three groups, mostly of simple oxides on GaN. A change of insulator within one group's values was 0.63 eV off, against 1.03 eV for predicting no change, but among the metal oxides alone it was hardly better than predicting no change. Barriers for electrons failed the same check (1.6 eV off, no better than no change), and oxynitrides, the interface's own dipole and the other properties are unchecked.", "properties": {"barrier for holes": {"bar": "missed, with an error in a change of 0.63 eV, where 0.5 was allowed and predicting no change gives 1.03", "least_change_taken_as_resolved": "0.65 eV"}}, "failed": {"barrier for electrons": "an error in a change of 1.63 eV, against a bar of 0.50 and 1.60 for predicting no change"}}, "known_limit": "Against 12 measured cases on GaN and SiC, ten of this method's conduction edges were within about 0.8 eV, as often high as low. MgO's was about 3 eV too low, and that of an oxide of Al and Ti 1.5 eV too high. So a change in the barrier for electrons between insulators was no better than predicting none.", "caveats": ["By our own rule, a cell is partly crystallised if its cations' strongest Bragg peak is over half a perfect crystal's. Glassy ones have 0.15 to 0.4 of it, and some lie between.", "The hybrid's gaps of these glasses can miss those of real films by about 2 eV either way. Silica's is 9.9 eV against a measured 8.9 (Afanas'ev and Stesmans, 2000), and MgO's barriers on GaN are 2.3 eV for holes and 0.1 for electrons, against a measured 1.2 and 2.8 (Supardan and colleagues, 2019)."], "quench_ps": 13.8, "partly_crystallised": false, "density_g_cm3": 5.956, "optical_permittivity_zz": 4.039, "gap_ev": {"r2scan": 3.935, "hse06": 4.899, "dielectric_dependent_pbe0": 5.613, "dielectric_dependent_pbe0_with_vibrations": 5.463}, "cations": {"B": {"anions_around": 3.0, "median_bond_angstrom": 1.383}, "La": {"anions_around": 6.588, "median_bond_angstrom": 2.464}}, "largest_force_left_ev_angstrom": 0.01, "structure_from_learned_potential": {"lattice_angstrom": [[11.61, 0.0, 0.0], [0.0, 11.61, 0.0], [0.0, 0.0, 11.61]], "sites_fractional": [["O", 0.3611, 0.049, 0.6804], ["La", 0.217, 0.0606, 0.1323], ["La", 0.1759, 0.4045, 0.5722], ["O", 0.572, 0.9443, 0.412], ["La", 0.7486, 0.4293, 0.883], ["La", 0.1668, 0.7568, 0.6748], ["O", 0.1165, 0.8918, 0.2138], ["O", 0.928, 0.5259, 0.9366], ["O", 0.5039, 0.7503, 0.8876], ["O", 0.2941, 0.5689, 0.6487], ["La", 0.5764, 0.5653, 0.0879], ["O", 0.0357, 0.0674, 0.0468], ["La", 0.878, 0.9135, 0.5651], ["O", 0.71, 0.2109, 0.1904], ["La", 0.6185, 0.8503, 0.0292], ["La", 0.7093, 0.0612, 0.3221], ["La", 0.2996, 0.3755, 0.078], ["O", 0.7183, 0.2825, 0.7138], ["La", 0.1177, 0.7568, 0.3656], ["O", 0.7347, 0.4423, 0.0816], ["La", 0.3922, 0.576, 0.3167], ["B", 0.3994, 0.538, 0.6012], ["O", 0.5537, 0.4799, 0.9098], ["O", 0.31, 0.0597, 0.3596], ["O", 0.4489, 0.8268, 0.6355], ["O", 0.8742, 0.1202, 0.4643], ["O", 0.9716, 0.7368, 0.6797], ["O", 0.6831, 0.9652, 0.656], ["La", 0.6764, 0.7487, 0.3645], ["O", 0.5806, 0.2226, 0.4437], ["La", 0.1995, 0.733, 0.0774], ["O", 0.065, 0.8983, 0.5031], ["O", 0.8187, 0.8884, 0.3232], ["O", 0.91, 0.0567, 0.7115], ["O", 0.2754, 0.4022, 0.2885], ["O", 0.4646, 0.7254, 0.4543], ["O", 0.7822, 0.4028, 0.5111], ["O", 0.1056, 0.343, 0.0808], ["La", 0.208, 0.0425, 0.5399], ["La", 0.3234, 0.2237, 0.7705], ["La", 0.887, 0.5841, 0.133], ["B", 0.4029, 0.7909, 0.5323], ["O", 0.9048, 0.3831, 0.2254], ["O", 0.1217, 0.2275, 0.7214], ["O", 0.2907, 0.8257, 0.5046], ["La", 0.8913, 0.7149, 0.8672], ["O", 0.5289, 0.4433, 0.2532], ["La", 0.3615, 0.9187, 0.857], ["La", 0.5292, 0.0439, 0.5777], ["O", 0.3229, 0.9046, 0.0703], ["O", 0.9971, 0.7709, 0.0278], ["O", 0.4998, 0.5587, 0.6598], ["O", 0.1664, 0.9381, 0.7384], ["O", 0.761, 0.7402, 0.5463], ["O", 0.9643, 0.1344, 0.2791], ["La", 0.0654, 0.0711, 0.8454], ["La", 0.0773, 0.4258, 0.2938], ["O", 0.5367, 0.7315, 0.2102], ["O", 0.4009, 0.4683, 0.5044], ["O", 0.3792, 0.204, 0.1523], ["B", 0.6196, 0.2483, 0.7734], ["O", 0.2709, 0.4001, 0.8694], ["O", 0.2603, 0.1046, 0.92], ["O", 0.0826, 0.5533, 0.4661], ["La", 0.884, 0.5741, 0.5731], ["La", 0.9314, 0.9199, 0.1443], ["La", 0.3878, 0.5816, 0.8531], ["O", 0.523, 0.2391, 0.7069], ["La", 0.5576, 0.1508, 0.0655], ["O", 0.0751, 0.6125, 0.2157], ["O", 0.7422, 0.8423, 0.8498], ["O", 0.6296, 0.2323, 0.8874], ["La", 0.9096, 0.249, 0.6295], ["O", 0.3525, 0.5681, 0.072], ["La", 0.3908, 0.2484, 0.3594], ["O", 0.7643, 0.5839, 0.7448], ["La", 0.4173, 0.8917, 0.2832], ["O", 0.2939, 0.2434, 0.5409], ["O", 0.7813, 0.0201, 0.0375], ["O", 0.001, 0.4311, 0.6747], ["O", 0.5676, 0.993, 0.1802], ["La", 0.7444, 0.0411, 0.8384], ["La", 0.9029, 0.2254, 0.0958], ["La", 0.5989, 0.3831, 0.5712], ["La", 0.0616, 0.3933, 0.8758], ["O", 0.5423, 0.0074, 0.9157], ["B", 0.96, 0.1671, 0.3917], ["O", 0.7726, 0.5858, 0.3068], ["O", 0.2855, 0.7321, 0.2688], ["O", 0.0342, 0.2478, 0.4446], ["O", 0.9144, 0.2576, 0.8903], ["La", 0.627, 0.7463, 0.7091], ["O", 0.7446, 0.6935, 0.0459], ["La", 0.7198, 0.3867, 0.2975], ["O", 0.2435, 0.732, 0.8649]]}, "structure_after_r2scan": {"lattice_angstrom": [[11.827, -0.187, 0.127], [-0.187, 11.519, -0.265], [0.127, -0.265, 11.63]], "sites_fractional": [["O", 0.3671, 0.0514, 0.6783], ["La", 0.2217, 0.06, 0.1364], ["La", 0.1722, 0.402, 0.561], ["O", 0.5722, 0.9453, 0.4087], ["La", 0.7468, 0.4334, 0.8804], ["La", 0.1703, 0.7475, 0.681], ["O", 0.1187, 0.8919, 0.2157], ["O", 0.9289, 0.5262, 0.9327], ["O", 0.5043, 0.7542, 0.8831], ["O", 0.2971, 0.5596, 0.6464], ["La", 0.5793, 0.5612, 0.0932], ["O", 0.0432, 0.0728, 0.0546], ["La", 0.8803, 0.9112, 0.5655], ["O", 0.7072, 0.2102, 0.1869], ["La", 0.6231, 0.8496, 0.0261], ["La", 0.7089, 0.0659, 0.3182], ["La", 0.2961, 0.3707, 0.0795], ["O", 0.7244, 0.277, 0.7089], ["La", 0.1219, 0.7563, 0.3695], ["O", 0.7317, 0.4308, 0.0729], ["La", 0.3866, 0.5736, 0.3154], ["B", 0.4025, 0.5333, 0.5991], ["O", 0.5529, 0.4796, 0.9087], ["O", 0.3139, 0.0579, 0.3614], ["O", 0.4528, 0.8278, 0.6379], ["O", 0.8732, 0.1158, 0.4746], ["O", 0.9767, 0.7364, 0.6827], ["O", 0.6883, 0.9688, 0.6555], ["La", 0.6687, 0.7524, 0.3678], ["O", 0.5783, 0.2282, 0.4411], ["La", 0.195, 0.7332, 0.0783], ["O", 0.066, 0.9045, 0.5012], ["O", 0.8098, 0.8884, 0.3148], ["O", 0.9213, 0.0455, 0.7199], ["O", 0.263, 0.3999, 0.2985], ["O", 0.4626, 0.7238, 0.4538], ["O", 0.765, 0.4285, 0.4936], ["O", 0.1007, 0.3499, 0.0817], ["La", 0.2174, 0.0369, 0.5425], ["La", 0.3263, 0.2291, 0.7669], ["La", 0.8806, 0.586, 0.1288], ["B", 0.4041, 0.7901, 0.536], ["O", 0.8942, 0.3959, 0.2249], ["O", 0.1224, 0.2212, 0.7271], ["O", 0.2932, 0.8217, 0.5136], ["La", 0.8884, 0.7176, 0.869], ["O", 0.5128, 0.4321, 0.2442], ["La", 0.3684, 0.9194, 0.8568], ["La", 0.5368, 0.0447, 0.5811], ["O", 0.3199, 0.9048, 0.066], ["O", 0.9961, 0.7711, 0.0301], ["O", 0.4985, 0.5597, 0.6614], ["O", 0.1775, 0.9315, 0.7472], ["O", 0.7673, 0.7346, 0.541], ["O", 0.9411, 0.1442, 0.283], ["La", 0.0759, 0.0671, 0.8528], ["La", 0.0677, 0.4286, 0.2898], ["O", 0.5374, 0.7381, 0.2046], ["O", 0.4119, 0.4652, 0.4986], ["O", 0.3779, 0.2044, 0.1561], ["B", 0.6275, 0.2445, 0.7721], ["O", 0.2687, 0.4009, 0.8761], ["O", 0.2689, 0.1149, 0.9223], ["O", 0.0845, 0.561, 0.468], ["La", 0.8885, 0.5722, 0.5783], ["La", 0.9379, 0.9251, 0.1516], ["La", 0.3903, 0.5794, 0.8579], ["O", 0.5293, 0.2376, 0.7126], ["La", 0.5538, 0.1554, 0.0658], ["O", 0.0626, 0.6166, 0.2193], ["O", 0.7439, 0.8423, 0.844], ["O", 0.6393, 0.2286, 0.8853], ["La", 0.9219, 0.2355, 0.6475], ["O", 0.3518, 0.563, 0.0746], ["La", 0.3924, 0.2552, 0.3626], ["O", 0.7631, 0.584, 0.7411], ["La", 0.4204, 0.8926, 0.2786], ["O", 0.2909, 0.2457, 0.5468], ["O", 0.7949, 0.0178, 0.0374], ["O", 0.0046, 0.427, 0.6757], ["O", 0.5671, 0.9989, 0.1768], ["La", 0.7519, 0.0432, 0.8418], ["La", 0.8973, 0.2271, 0.0934], ["La", 0.6023, 0.3869, 0.5791], ["La", 0.0641, 0.3939, 0.8784], ["O", 0.5483, 0.0054, 0.92], ["B", 0.9494, 0.1711, 0.3983], ["O", 0.7316, 0.5911, 0.2692], ["O", 0.2855, 0.7304, 0.2672], ["O", 0.0256, 0.2545, 0.4476], ["O", 0.918, 0.2507, 0.8874], ["La", 0.6287, 0.7444, 0.7072], ["O", 0.7422, 0.684, 0.0261], ["La", 0.7067, 0.3905, 0.2926], ["O", 0.2449, 0.7241, 0.8666]]}, "run_times": ["r²SCAN and HSE06 on the channel's crystal in our DFT code (8 atoms): 8 s on 16 vCPUs (Intel Xeon).", "melt, quench and vibrations of the glass with PET-MAD, 6 runs (95 atoms): 831 to 1,087 s each on 4 vCPUs (Intel Xeon).", "r²SCAN relaxation of the glass in our DFT code, 6 runs (95 atoms): 222 to 723 s each on 16 vCPUs (AMD EPYC, Intel Xeon).", "levels of the glass in our DFT code, once with HSE06 and twice with dielectric-dependent PBE0, 6 runs (95 atoms): 248 to 465 s each on 16 vCPUs (AMD EPYC, Intel Xeon).", "melt and quench of the insulator on the channel with PET-MAD, 10 runs (265 atoms): 661 to 1,775 s each on 16 vCPUs (AMD EPYC, Intel Xeon).", "r²SCAN relaxation of the stack in our DFT code, 10 runs (361 atoms): 255 to 713 s each on 16 vCPUs (AMD EPYC, Intel Xeon)."]}